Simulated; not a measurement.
{"formula": "SrCa2Ag2Al7", "space_group": "R-3m", "property": "optical response and colour of a metal", "method": {"name": "r²SCAN", "program": "dft", "known_error": "In our tests on 21 metals, its reflectance near 633 nm missed the measured one by 4 percentage points in the median, but by 19 to 28 in copper, TiN and AuAl₂, and in an earlier test by 38 in VN."}, "notes": ["The spectrum is that of independent particles, without local fields or spin–orbit coupling. The free electrons' damping isn't calculated, but taken as 0.1 eV. The transitions between bands are smeared by 0.1 eV, and their lifetimes, which would smooth peaks and dips, are left out.", "A reflectance is a flat surface's at normal incidence, and the colour is that of its mirror reflection in daylight. They and ε are means over polarisations. The film is free-standing and has that mean ε, and the sunlight is AM1.5G. The sphere is far smaller than the wavelength, and a value for a range is a mean over photon energy. The dip is the lowest clear local minimum from 390 to 750 nm, and its place is only rough.", "The lowest plasmon is taken as the first energy at which ε₁ rises through zero with an ε₂ under 2, or under 5 if that zero is sharp. The strongest peak of energy loss can lie far higher. Over 8 eV ε₁ often grazes zero, so the plasmon can be many eV wide, and another zero could have counted. Its energy hasn't been tested against measurement."], "values": {"unscreened_plasma_energy_of_free_electrons_eV": 4.61, "least_unscreened_plasma_energy_over_polarisations_eV": 3.32, "polarisation_of_plasmon_and_onset": "across c", "lowest_plasmon_eV": 12.57, "interband_onset_eV": null, "reflectance_percent": {"450 nm": 58, "550 nm": 60, "633 nm": 61, "650 nm": 62}, "permittivity_at_633_nm": {"ε1": -6.9, "ε2": 21}, "dip_in_reflectance": {"wavelength_nm": 400, "reflectance_percent": 53}, "interband_ε2": {"0.5 eV": 79, "0.75 eV": 48, "1 eV": 34, "1.25 eV": 28, "1.5 eV": 23, "2 eV": 20, "3 eV": 12, "5 eV": 4.4}, "plasmonic_quality_−ε1/ε2_at_633_nm": 0.33, "colour_CIELAB": {"L*": 82, "a*": -1, "b*": 2, "C*": 2}, "sunlight_absorbed_by_an_opaque_piece_percent": 35, "daylight_through_a_10_nm_film_percent": 22, "width_of_hyperbolic_range_eV": 0.0, "absorption_of_a_small_sphere_in_water_um2_per_um3": {"400 to 700 nm": 17, "700 to 1350 nm": 5.1}, "mean_interband_ε2_from_800_to_2500_nm": 39}, "structure": {"cell": {"a": 5.657, "c": 26.843}, "sites": [["Sr", "3a", 0, 0, 0], ["Ca", "6c", 0, 0, 0.1435], ["Ag", "6c", 0, 0, 0.3358], ["Al", "3b", 0, 0, 0.5], ["Al", "18h", 0.1636, 0.8364, 0.2509]], "relaxed_in": "r²SCAN", "starting_structure": "a calculated one from the Open Quantum Materials Database"}, "ground_state": {"method": "r²SCAN", "program": "dft", "energy_above_hull_meV_per_atom": 0, "magnetic_order": "none"}, "notes_on_the_results": {"notes": ["The free electrons' plasma energy is 4.61 eV (5.1 across c and 3.3 along c). The plasmon is given for light polarised across c, where the crystal conducts best. With the transitions between bands, the lowest plasmon lies at 12.57 eV, where that polarisation's ε₁ rises through zero and ε₂, with the free electrons' part, is 0.52.", "For light polarised across c, the ε₂ of the transitions between bands is already over 1 at 0.3 eV, the lowest energy that is looked at, so no onset is given. A clear window, in which it stays under 1 just above the plasmon, is looked for only where the plasmon lies under 5 eV.", "At 633 nm, depending on the polarisation, it reflects 61% across c and 63% along c, a contrast of 2 points.", "The absorption of a small sphere of it in water has no strong, clear peak between 0.5 and 5 eV, but rises to 109 μm² per μm³ by 5 eV. The sphere's plasmon needs ε₁ near −3.5 and a small ε₂."]}, "run_times": {"this_property": ["r²SCAN single point with independent-particle optics (12 atoms, 256 k-points, 133 bands, k·p interpolation between the k-points): 88 s on 4 vCPUs (AMD EPYC)."]}}